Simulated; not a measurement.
{"formula": "Cs4Rb3KBr8", "space_group": "R-3m", "property": "Bader charges", "method": {"name": "r²SCAN+rVV10, with Bader's analysis of the density", "program": "our DFT code", "known_error": "In our tests on over 100 crystals, our DFT code's and VASP's mean charges of an element differed by 0.01 e in the median, and by about 0.3 e at most, in perchlorates, where our DFT code's match a calculation with all the electrons."}, "notes": ["A Bader charge is not an oxidation state: in a salt it's usually smaller, and in an alloy it also counts how the atoms share the space.", "Our own script averages the atoms' charges, and gives any maximum of the density on a bond between two like atoms of a non-metal or metalloid to those atoms.", "The remaining notes are on the crystal's structure and ground state.", "The gap of a halide in r²SCAN+rVV10 is typically 25 to 35% too narrow, by our tests."], "structure": {"cell": {"a": 9.854, "c": 24.42}, "sites": [["Cs", "3a", 0, 0, 0], ["Cs", "9e", 0.5, 0, 0], ["Rb", "9d", 0.5, 0, 0.5], ["K", "3b", 0, 0, 0.5], ["Br", "6c", 0, 0, 0.2446], ["Br", "18h", 0.1638, 0.8362, 0.5767]], "relaxed_in": "r²SCAN+rVV10", "starting_structure": "a calculated one from the Alexandria database"}, "values": {"mean_charges_e": {"Cs": 0.83, "Rb": 0.84, "K": 0.85, "Br": -0.84}, "mean_basin_volumes_Å3": {"Cs": 40.5, "Rb": 29.8, "K": 23.5, "Br": 48.7}}, "ground_state": {"method": "r²SCAN+rVV10", "program": "our DFT code", "energy_above_hull_meV_per_atom": 28, "magnetic_order": "none"}, "notes_on_the_results": {"notes": ["The basins leave out 3% of the cell, where the density is under 0.001 electrons per bohr³."]}, "run_times": {"this_property": ["Our DFT code, r²SCAN+rVV10 single point with Bader charges (16 atoms, 4×4×4 k-mesh): 73 s on 4 vCPUs (Intel Xeon)."]}}